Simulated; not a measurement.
{"formula": "OsGa3", "space_group": "P4_2/mnm", "property": "point defect", "of": {"defect": "Si on Ga's site", "site": ["Ga", "8j", 0.3456, 0.3456, 0.266]}, "method": {"name": "r²SCAN supercell at one k-point, searched from several starting structures in PBEsol, corrected for its size, and set against HSE06's band edges", "program": "VASP 6.6.1, with our DFT code for the band edges and the permittivity, and pydefect 0.10.1 for the correction"}, "notes": ["Charges from +1 to −1 were calculated, in a supercell of 64 atoms whose images lie 11.4 Å apart. There, at one mean-value k-point, away from Γ, VASP relaxed twelve defect structures with PBEsol, and then, with r²SCAN, the best at each charge that the defect held. A relaxation stops, often at its first step in the second functional, once it is predicted to gain under 4 meV more in the first or 8 meV in the second, and that gain is counted. One that runs out of steps may have up to 50 meV left. The size correction (after Kumagai and Oba) uses a static permittivity of 27 to 31 by axis. Of two sites it is on the one that is lowest at a charge of +1, by 0.17 eV in PBEsol. Its other charges were started only there, and on another site its levels may differ.", "Only the nearest neighbours are listed, so longer bonds may be left out.", "The remaining notes are on the crystal's structure and ground state.", "In an intermetallic compound, boride, carbide or silicide of a transition metal, the gap in r²SCAN can be too wide as well as too narrow."], "caution": "Some of these results are doubtful; see the notes after them.", "structure": {"cell": {"a": 6.483, "c": 6.788}, "sites": [["Os", "4f", 0.161, 0.161, 0], ["Ga", "4c", 0, 0.5, 0], ["Ga", "8j", 0.3456, 0.3456, 0.266]], "relaxed_in": "r²SCAN", "starting_structure": "a calculated one from the Materials Project"}, "values": {"host_band_gap_eV": 1.15, "stable_charges": [1, 0], "transition_levels": [{"charges": "+1/0", "above_valence_band_eV": 1.14, "below_conduction_band_eV": 0.01, "kind": "shallow donor"}], "formation_energy_with_fermi_level_at_valence_band_top_eV": {"+1": -0.29, "0": 0.84}, "formation_energy_with_fermi_level_in_mid_gap_eV": 0.28, "growth_for_these_energies": {"favours_the_defect": "most", "chemical_potentials_from_elements_at_0_K_eV": {"Si": -0.13, "Ga": 0.0}, "in_equilibrium_with": ["elemental Ga", "solid OsSi₂ from the Materials Project"]}}, "ground_state": {"method": "r²SCAN", "program": "our DFT code", "energy_above_hull_meV_per_atom": 0, "magnetic_order": "none"}, "notes_on_the_results": {"notes": ["Aligned by the mean electrostatic potential, HSE06's valence-band top lies 0.15 eV below r²SCAN's, and its conduction-band bottom 0.10 eV above r²SCAN's, whose gap is 0.89 eV with the supercell's settings. These values leave out spin–orbit coupling, which hardly changes the ground state's gap. Unless it is said below, a deep level stays put while those edges move, so its depth changes by that edge's shift.", "The level (+1/0) is shallow: no deeper state of its electron was found by a search that began in PBEsol, and a hydrogen-like model with a calculated band mass of 0.6 free-electron masses binds it by roughly 0.01 eV.", "At a charge of +1, it has 3 Os at 2.38 to 2.47 Å and 3 Ga at 2.80 to 2.92 Å, where Ga had 3 Os at 2.47 to 2.59 Å and 3 Ga at 2.83 to 2.92 Å.", "This method can miss carriers that trap themselves on low-spin Co in its oxides, so it may miss one on Os here, and a shallow level may in truth be deep. At a charge of −1 the extra electrons spread widely from each of the search's usual starting structures that settled in PBEsol, whose conduction band lies too low. A DX centre isn't ruled out.", "With the Fermi level at the valence-band top, the formation energy is 2.15 eV at a charge of −1. By these runs that charge is never stable, and in a larger cell the defect may not keep it.", "With the Fermi level less than 0.29 eV above the valence-band top its energy is below zero, so it would form until it had pushed the Fermi level back."], "on_the_method": {"known_error": "Twenty donors' levels were 0.15 eV from measured ones on average, but the seven deeper than 0.1 eV were 0.4 off and the worst 1.4; formation energies were 0.5 eV off for Schottky and Frenkel pairs, nearly all in halides, and a like calculation of neutral oxygen vacancies was 0.8 eV off."}}, "run_times": {"this_property": ["Our DFT code, r²SCAN single point (16 atoms, 36 k-points): 8 s on 4 vCPUs (AMD EPYC).", "Our DFT code, HSE06 single point with band energies (16 atoms, 54 k-points, bands at 4 k-points): 3.7 min on 16 vCPUs (Intel Xeon).", "Our DFT code, r²SCAN single point with band energies (16 atoms, 5×5×5 k-mesh, bands at 4 k-points): 21 s on 4 vCPUs (Intel Xeon).", "Our DFT code, r²SCAN DFPT Γ-point phonons, permittivity and Born charges with their ground state (16 atoms, 5×5×5 k-mesh, further k-points of its own for the field's response): 2.9 min on 16 vCPUs (Intel Xeon).", "pydefect, finite-size charge corrections, 11 runs: 1 to 3 s each on 4 vCPUs (AMD EPYC), summing to 24 s.", "Its runs, timed or not, include those on the perfect crystal, and any on an element, but not those behind its hull of competing phases."]}}